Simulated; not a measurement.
{"material": "monolayer InSe on ZrSiS", "family": "contacts to monolayer semiconductors", "design": {"channel": "InSe", "contact": "ZrSiS", "face": null}, "system": "monolayer InSe on ZrSiS", "channel": "InSe", "contact": "ZrSiS", "contact_structure": "ZrSiS type", "contact_face": "(001)", "method": "One unstrained sheet on a slab of the contact, relaxed in r²SCAN+rVV10 by our DFT code, with 0.1 eV of Gaussian smearing, from a structure that the learned potential PET-MAD had chosen and relaxed. The free sheet's HSE06 band edges, with spin–orbit shifts from r²SCAN in VASP, are placed by the electrostatic potential at the sheet's innermost atoms. The values are the cells' weighted mean.", "check_against_measurements": {"summary": "Against published spectra of 18 monolayers on clean conductors (such as those of Bruix et al.), hole barriers were 0.20 eV off (root mean square, and 0.64 at worst), and the change from one channel to another 0.13 eV off, while three monolayer transistors' electron barriers (Xing et al. and Liu et al.) were 0.16 to 0.63 eV under the calculated ones. The change from one contact to another is much less sure: in those spectra it was 0.23 eV off, no better than predicting no change (0.20), and in devices, mostly of thicker flakes that were calculated as one sheet, it was 0.34 eV off against 0.42, a gain that rests on one laboratory's series, with only 5 of 14 large calculated changes measured at half their size or more. One more measured contact gave no result, as its relaxation didn't settle. A later comparison, with one spectrum each of MoSSe, WSSe, PtTe₂, phosphorene, arsenene and PbI₂ (such as that of Sakano et al.), was worse: their hole barriers were 0.38 eV off (0.73 for phosphorene), and a change of channel 0.41 eV, against 0.73 for predicting none. Beyond those, only the dichalcogenides of Mo and W, PtSe₂, InSe and GaSe were compared. The other properties, the metallic compounds and most of the other contacts weren't.", "properties": {"electron barrier": {"bar": "missed, with an error of 0.23 eV in a change of contact in spectra, against 0.20 for predicting no change, though it met the bar in devices and, over all the spectra, for a change of channel", "least_change_taken_as_resolved": "0.45 eV"}, "hole barrier": {"bar": "missed, with an error of 0.23 eV in a change of contact in spectra, against 0.20 for predicting no change, though it met the bar in devices and, over all the spectra, for a change of channel", "least_change_taken_as_resolved": "0.45 eV"}}, "failed": {"a barrier's change between two contacts, against spectra": "an error in a change of 0.23 eV, against a bar of 0.40 and 0.20 for predicting no change, though it beat that against devices"}}, "limits": "This is an ideal, clean and static contact to an undoped sheet, unlike a metal that is evaporated straight onto one. The free sheet's edges are moved rigidly, which leaves out the contact's screening of the gap and the mixing of their states. Barriers read from transistors can be far lower. Only pure Fe, Co and Ni have spin, and no charge density wave is looked for, though a contact's free top layer can relax into one. The sheet can shift one thin slab's work function by up to about 0.3 eV.", "definitions": "The electron barrier is the sheet's conduction edge less the Fermi level, and the hole barrier the Fermi level less its valence edge. The spacing is between the two facing planes of atoms. The work of separation parts the two without letting either relax.", "free_sheet": {"structure": "GaSe type", "lattice_A": [4.007, 4.007], "ionisation_energy_eV": 6.473, "electron_affinity_eV": 4.061}, "values": {"electron_barrier_eV": 0.702, "hole_barrier_eV": 1.71, "work_function_of_slab_underside_eV": 4.828, "vacuum_level_change_on_adding_sheet_eV": -0.052, "rigid_work_of_separation_J_per_m2": 0.29, "spacing_between_outer_planes_A": 3.094}, "cells": [{"contact_thickness": "2 layers", "contact_strains": [0.0172, -0.0212], "area_A2": 125.15, "weight": 1, "values": {"electron_barrier_eV": 0.702, "hole_barrier_eV": 1.71, "work_function_of_slab_underside_eV": 4.828, "vacuum_level_change_on_adding_sheet_eV": -0.052, "rigid_work_of_separation_J_per_m2": 0.29, "spacing_between_outer_planes_A": 3.094}, "largest_force_eV_per_A": 0.004, "structure_from_learned_potential": {"cell_A": [[0.0, 6.941, 0.0], [-18.032, -3.47, 0.0], [0.0, 0.0, 36.946]], "symbols": ["In", "In", "Se", "Se", "In", "In", "Se", "Se", "In", "In", "Se", "Se", "In", "In", "Se", "Se", "In", "In", "Se", "Se", "In", "In", "Se", "Se", "In", "In", "Se", "Se", "In", "In", "Se", "Se", "In", "In", "Se", "Se", "S", "S", "S", "S", "S", "S", "S", "S", "S", "S", "Zr", "Zr", "Zr", "Zr", "Zr", "Zr", "Zr", "Zr", "Zr", "Zr", "Si", "Si", "Si", "Si", "Si", "Si", "Si", "Si", "Si", "Si", "Si", "Si", "Si", "Si", "Si", "Si", "Si", "Si", "Si", "Si", "Zr", "Zr", "Zr", "Zr", "Zr", "Zr", "Zr", "Zr", "Zr", "Zr", "S", "S", "S", "S", "S", "S", "S", "S", "S", "S", "S", "S", "S", "S", "S", "S", "S", "S", "S", "S", "Zr", "Zr", "Zr", "Zr", "Zr", "Zr", "Zr", "Zr", "Zr", "Zr", "Si", "Si", "Si", "Si", "Si", "Si", "Si", "Si", "Si", "Si", "Si", "Si", "Si", "Si", "Si", "Si", "Si", "Si", "Si", "Si", "Zr", "Zr", "Zr", "Zr", "Zr", "Zr", "Zr", "Zr", "Zr", "Zr", "S", "S", "S", "S", "S", "S", "S", "S", "S", "S"], "positions_A": [[-22.943, 2.9, 28.642], [-22.933, 2.906, 25.845], [-22.961, 5.206, 29.941], [-22.971, 5.204, 24.538], [-18.933, 2.891, 28.644], [-18.92, 2.891, 25.847], [-18.955, 5.205, 29.929], [-18.975, 5.202, 24.567], [-20.964, 6.356, 28.643], [-20.973, 6.355, 25.844], [-20.943, 8.674, 29.922], [-20.922, 8.672, 24.581], [-14.929, 2.881, 28.642], [-14.917, 2.879, 25.842], [-14.947, 5.203, 29.914], [-14.96, 5.202, 24.59], [-16.957, 6.366, 28.641], [-16.966, 6.366, 25.844], [-16.935, 8.675, 29.935], [-16.916, 8.673, 24.557], [-10.93, 2.874, 28.639], [-10.926, 2.869, 25.839], [-10.935, 5.202, 29.904], [-10.938, 5.202, 24.607], [-12.945, 6.374, 28.642], [-12.949, 6.381, 25.845], [-12.932, 8.676, 29.945], [-12.922, 8.674, 24.529], [-6.932, 2.876, 28.64], [-6.936, 2.872, 25.839], [-6.921, 5.202, 29.907], [-6.91, 5.202, 24.601], [-8.927, 6.375, 28.641], [-8.924, 6.383, 25.846], [-8.93, 8.677, 29.946], [-8.932, 8.674, 24.523], [0.0, -0.002, 21.399], [-3.606, -0.002, 21.399], [-7.212, -0.002, 21.399], [-10.819, -0.002, 21.4], [-14.425, -0.002, 21.4], [0.001, 3.468, 21.398], [-3.605, 3.468, 21.399], [-7.211, 3.468, 21.398], [-10.818, 3.468, 21.399], [-14.425, 3.468, 21.399], [-1.802, 1.734, 20.438], [-5.408, 1.734, 20.441], [-9.014, 1.734, 20.443], [-12.62, 1.734, 20.443], [-16.226, 1.734, 20.44], [-1.8, 5.205, 20.435], [-5.407, 5.205, 20.431], [-9.014, -1.736, 20.43], [-12.621, -1.736, 20.431], [-16.228, -1.736, 20.433], [-1.804, -0.001, 18.262], [-5.411, -0.0, 18.262], [-9.017, -0.0, 18.262], [-12.623, -0.0, 18.263], [-16.23, -0.001, 18.262], [-1.804, 3.469, 18.262], [-5.41, 3.468, 18.263], [-9.017, 3.468, 18.263], [-12.623, 3.468, 18.263], [-16.23, 3.468, 18.263], [-0.001, 1.734, 18.275], [-3.607, 1.734, 18.276], [-7.213, 1.734, 18.276], [-10.819, 1.734, 18.276], [-14.426, 1.734, 18.276], [0.0, 5.205, 18.275], [-3.606, 5.205, 18.274], [-7.213, 5.204, 18.274], [-10.82, -1.736, 18.274], [-14.426, -1.736, 18.274], [0.0, 0.0, 16.096], [-3.606, 0.0, 16.096], [-7.213, 0.0, 16.096], [-10.819, 0.0, 16.096], [-14.426, 0.0, 16.096], [0.0, 3.47, 16.096], [-3.606, 3.47, 16.096], [-7.213, 3.47, 16.096], [-10.819, 3.47, 16.096], [-14.426, 3.47, 16.096], [-1.803, 1.735, 15.202], [-5.41, 1.735, 15.202], [-9.016, 1.735, 15.202], [-12.622, 1.735, 15.202], [-16.229, 1.735, 15.202], [-1.803, 5.205, 15.202], [-5.41, 5.205, 15.202], [-9.016, -1.735, 15.202], [-12.622, -1.735, 15.202], [-16.229, -1.735, 15.202], [0.0, 0.0, 13.209], [-3.606, 0.0, 13.209], [-7.213, 0.0, 13.209], [-10.819, 0.0, 13.209], [-14.426, 0.0, 13.209], [0.0, 3.47, 13.209], [-3.606, 3.47, 13.209], [-7.213, 3.47, 13.209], [-10.819, 3.47, 13.209], [-14.426, 3.47, 13.209], [-1.803, 1.735, 12.316], [-5.41, 1.735, 12.316], [-9.016, 1.735, 12.316], [-12.622, 1.735, 12.316], [-16.229, 1.735, 12.316], [-1.803, 5.205, 12.316], [-5.41, 5.205, 12.316], [-9.016, -1.735, 12.316], [-12.622, -1.735, 12.316], [-16.229, -1.735, 12.316], [-1.803, 0.0, 10.139], [-5.41, 0.0, 10.139], [-9.016, 0.0, 10.139], [-12.622, 0.0, 10.139], [-16.229, 0.0, 10.139], [-1.803, 3.47, 10.139], [-5.41, 3.47, 10.139], [-9.016, 3.47, 10.139], [-12.622, 3.47, 10.139], [-16.229, 3.47, 10.139], [0.0, 1.735, 10.139], [-3.606, 1.735, 10.139], [-7.213, 1.735, 10.139], [-10.819, 1.735, 10.139], [-14.426, 1.735, 10.139], [0.0, 5.205, 10.139], [-3.606, 5.205, 10.139], [-7.213, 5.205, 10.139], [-10.819, -1.735, 10.139], [-14.426, -1.735, 10.139], [0.0, 0.0, 7.965], [-3.606, 0.0, 7.965], [-7.213, 0.0, 7.965], [-10.819, 0.0, 7.965], [-14.426, 0.0, 7.965], [0.0, 3.47, 7.965], [-3.606, 3.47, 7.965], [-7.213, 3.47, 7.965], [-10.819, 3.47, 7.965], [-14.426, 3.47, 7.965], [-1.803, 1.735, 7.0], [-5.41, 1.735, 7.0], [-9.016, 1.735, 7.0], [-12.622, 1.735, 7.0], [-16.229, 1.735, 7.0], [-1.803, 5.205, 7.0], [-5.41, 5.205, 7.0], [-9.016, -1.735, 7.0], [-12.622, -1.735, 7.0], [-16.229, -1.735, 7.0]]}, "structure_after_dft": {"cell_A": [[0.0, 6.941, 0.0], [-18.032, -3.47, 0.0], [0.0, 0.0, 36.946]], "symbols": ["In", "In", "Se", "Se", "In", "In", "Se", "Se", "In", "In", "Se", "Se", "In", "In", "Se", "Se", "In", "In", "Se", "Se", "In", "In", "Se", "Se", "In", "In", "Se", "Se", "In", "In", "Se", "Se", "In", "In", "Se", "Se", "S", "S", "S", "S", "S", "S", "S", "S", "S", "S", "Zr", "Zr", "Zr", "Zr", "Zr", "Zr", "Zr", "Zr", "Zr", "Zr", "Si", "Si", "Si", "Si", "Si", "Si", "Si", "Si", "Si", "Si", "Si", "Si", "Si", "Si", "Si", "Si", "Si", "Si", "Si", "Si", "Zr", "Zr", "Zr", "Zr", "Zr", "Zr", "Zr", "Zr", "Zr", "Zr", "S", "S", "S", "S", "S", "S", "S", "S", "S", "S", "S", "S", "S", "S", "S", "S", "S", "S", "S", "S", "Zr", "Zr", "Zr", "Zr", "Zr", "Zr", "Zr", "Zr", "Zr", "Zr", "Si", "Si", "Si", "Si", "Si", "Si", "Si", "Si", "Si", "Si", "Si", "Si", "Si", "Si", "Si", "Si", "Si", "Si", "Si", "Si", "Zr", "Zr", "Zr", "Zr", "Zr", "Zr", "Zr", "Zr", "Zr", "Zr", "S", "S", "S", "S", "S", "S", "S", "S", "S", "S"], "positions_A": [[-22.939, 2.904, 28.571], [-22.932, 2.91, 25.788], [-22.965, 5.208, 29.862], [-22.977, 5.206, 24.48], [-18.927, 2.893, 28.571], [-18.918, 2.895, 25.786], [-18.961, 5.206, 29.847], [-18.978, 5.204, 24.51], [-20.97, 6.356, 28.57], [-20.977, 6.355, 25.784], [-20.938, 8.675, 29.836], [-20.922, 8.674, 24.529], [-14.924, 2.881, 28.569], [-14.917, 2.879, 25.783], [-14.951, 5.204, 29.829], [-14.965, 5.203, 24.541], [-16.963, 6.368, 28.572], [-16.972, 6.372, 25.788], [-16.93, 8.677, 29.854], [-16.915, 8.675, 24.498], [-10.929, 2.873, 28.567], [-10.927, 2.869, 25.779], [-10.936, 5.202, 29.818], [-10.94, 5.202, 24.558], [-12.947, 6.378, 28.571], [-12.952, 6.385, 25.788], [-12.929, 8.678, 29.867], [-12.921, 8.677, 24.47], [-6.936, 2.876, 28.567], [-6.939, 2.872, 25.78], [-6.919, 5.203, 29.821], [-6.911, 5.202, 24.553], [-8.926, 6.38, 28.571], [-8.925, 6.388, 25.788], [-8.931, 8.678, 29.87], [-8.934, 8.677, 24.463], [-0.001, -0.001, 21.417], [-3.607, 0.0, 21.417], [-7.213, 0.001, 21.418], [-10.819, 0.001, 21.418], [-14.426, 0.001, 21.418], [0.0, 3.47, 21.417], [-3.606, 3.469, 21.416], [-7.213, 3.468, 21.416], [-10.82, 3.468, 21.417], [-14.426, 3.469, 21.416], [-1.806, 1.735, 20.45], [-5.412, 1.735, 20.453], [-9.016, 1.735, 20.454], [-12.621, 1.735, 20.454], [-16.227, 1.735, 20.451], [-1.801, 5.205, 20.448], [-5.408, 5.205, 20.446], [-9.016, -1.735, 20.445], [-12.624, -1.735, 20.445], [-16.231, -1.735, 20.447], [-1.803, 0.0, 18.278], [-5.41, 0.001, 18.278], [-9.016, 0.001, 18.278], [-12.622, 0.001, 18.278], [-16.229, 0.0, 18.278], [-1.803, 3.47, 18.278], [-5.41, 3.469, 18.278], [-9.016, 3.469, 18.278], [-12.622, 3.469, 18.278], [-16.229, 3.47, 18.278], [-0.0, 1.735, 18.291], [-3.607, 1.735, 18.292], [-7.213, 1.735, 18.292], [-10.819, 1.735, 18.293], [-14.426, 1.735, 18.292], [0.0, 5.205, 18.292], [-3.606, 5.205, 18.291], [-7.213, 5.205, 18.29], [-10.819, -1.735, 18.29], [-14.426, -1.735, 18.29], [0.0, 0.0, 16.095], [-3.606, 0.0, 16.095], [-7.213, 0.0, 16.095], [-10.819, 0.0, 16.095], [-14.426, 0.0, 16.095], [0.0, 3.47, 16.095], [-3.606, 3.47, 16.095], [-7.213, 3.47, 16.095], [-10.819, 3.47, 16.095], [-14.426, 3.47, 16.095], [-1.803, 1.735, 15.218], [-5.41, 1.735, 15.218], [-9.016, 1.735, 15.218], [-12.622, 1.735, 15.218], [-16.229, 1.735, 15.218], [-1.803, 5.205, 15.218], [-5.41, 5.205, 15.218], [-9.016, -1.735, 15.218], [-12.622, -1.735, 15.218], [-16.229, -1.735, 15.218], [0.0, 0.0, 13.24], [-3.606, 0.0, 13.24], [-7.213, 0.0, 13.24], [-10.819, 0.0, 13.24], [-14.426, 0.0, 13.24], [0.0, 3.47, 13.24], [-3.606, 3.47, 13.24], [-7.213, 3.47, 13.24], [-10.819, 3.47, 13.24], [-14.426, 3.47, 13.24], [-1.803, 1.735, 12.363], [-5.41, 1.735, 12.363], [-9.016, 1.735, 12.363], [-12.622, 1.735, 12.363], [-16.229, 1.735, 12.363], [-1.803, 5.205, 12.363], [-5.41, 5.205, 12.363], [-9.016, -1.735, 12.363], [-12.622, -1.735, 12.363], [-16.229, -1.735, 12.363], [-1.803, 0.0, 10.172], [-5.41, 0.0, 10.172], [-9.016, 0.0, 10.172], [-12.622, 0.0, 10.172], [-16.229, 0.0, 10.172], [-1.803, 3.47, 10.172], [-5.41, 3.47, 10.172], [-9.016, 3.47, 10.172], [-12.622, 3.47, 10.172], [-16.229, 3.47, 10.172], [0.0, 1.735, 10.172], [-3.606, 1.735, 10.172], [-7.213, 1.735, 10.172], [-10.819, 1.735, 10.172], [-14.426, 1.735, 10.172], [0.0, 5.205, 10.172], [-3.606, 5.205, 10.172], [-7.213, 5.205, 10.172], [-10.819, -1.735, 10.172], [-14.426, -1.735, 10.172], [0.0, 0.0, 8.007], [-3.606, 0.0, 8.007], [-7.213, 0.0, 8.007], [-10.819, 0.0, 8.007], [-14.426, 0.0, 8.007], [0.0, 3.47, 8.007], [-3.606, 3.47, 8.007], [-7.213, 3.47, 8.007], [-10.819, 3.47, 8.007], [-14.426, 3.47, 8.007], [-1.803, 1.735, 7.028], [-5.41, 1.735, 7.028], [-9.016, 1.735, 7.028], [-12.622, 1.735, 7.028], [-16.229, 1.735, 7.028], [-1.803, 5.205, 7.028], [-5.41, 5.205, 7.028], [-9.016, -1.735, 7.028], [-12.622, -1.735, 7.028], [-16.229, -1.735, 7.028]]}}], "run_times": ["starting structure from the learned potential PET-MAD (156 atoms): 72 s on 16 vCPUs (AMD EPYC).", "r²SCAN+rVV10 relaxation in our DFT code (156 atoms): 1,070 s on 60 vCPUs (AMD EPYC).", "r²SCAN+rVV10 single point in our DFT code (156 atoms): 353 s on 60 vCPUs (AMD EPYC).", "r²SCAN+rVV10 single points on the whole and its two parts in our DFT code (156 atoms): 259 s on 60 vCPUs (AMD EPYC)."]}